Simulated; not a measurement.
{"formula": "Pd2CuAg2", "space_group": "C2/c", "property": "orbital make-up of the electronic states", "method": {"name": "r²SCAN, with Löwdin's projections of the states", "program": "our DFT code", "known_error": "In our tests on 61 crystals, our DFT code and VASP agreed within 0.05 eV on a centre and 1 point on a share nine times in ten, but another choice of orbitals often changes a share by 10 to 60% of itself, and typically moves a centre by 0.1 eV, or by 0.3 for an early metal's d and 0.7 for a metal's p."}, "notes": ["Our DFT code projects the states on free atoms' orbitals, made orthogonal by Löwdin's method, and our own script averages over energy, so counts and shares are approximate.", "A shell's centre is the mean energy of the middle 80% of its filled states, over all its element's atoms, and its marks are the means around their 10% and 90% points. Its count includes its share of the bonds, so a formally empty shell has one too.", "Energies are from the Fermi level, and states are counted down to −12 eV. A shell may have gaps between its marks, so its centre is a mean and needn't be a level. Weight in a distant band can pull a mark far out, and the centre too.", "Densities of states are of both spins, and are converged to about 5%, except beside narrow peaks and in dips. Those at the Fermi level are averaged over about 0.1 eV, so beside a steep edge they take in its tail."], "caution": "Some of these results are doubtful; see the notes after them.", "values": {"filled_shells": {"Pd 4d": {"electrons_per_atom": 9.5, "centre_eV": -2.28, "lower_mark_eV": -4.5, "upper_mark_eV": -0.7}, "Cu 3d": {"electrons_per_atom": 9.8, "centre_eV": -2.12, "lower_mark_eV": -3.5, "upper_mark_eV": -1.1}, "Ag 4d": {"electrons_per_atom": 9.9, "centre_eV": -4.58, "lower_mark_eV": -5.8, "upper_mark_eV": -2.5}}, "states_at_the_fermi_level_per_eV_per_atom": 0.31, "mean_states_per_eV_per_atom_in_ranges_from_the_fermi_level": {"−1.5 to 0 eV": 1.32, "−0.3 to 0 eV": 0.34, "0 to 0.3 eV": 0.29, "0 to 1.5 eV": 0.28}, "shares_at_the_fermi_level_percent": {"Pd 4d": 45, "Cu 3d": 7, "Ag 4d": 6, "the rest": 43}, "states_at_the_fermi_level_per_eV_per_atom_of_its_element": {"Pd 4d": 0.35, "Cu 3d": 0.1, "Ag 4d": 0.043}}, "structure": {"cell": {"a": 12.37, "b": 4.776, "c": 5.38, "beta": 106.73}, "sites": [["Pd", "8f", 0.0948, 0.092, 0.4506], ["Cu", "4e", 0, 0.5933, 0.25], ["Ag", "8f", 0.1956, 0.4127, 0.1482]], "relaxed_in": "r²SCAN", "starting_structure": "a calculated one from the Alexandria database"}, "ground_state": {"method": "r²SCAN", "program": "our DFT code", "energy_above_hull_meV_per_atom": 62, "magnetic_order": "none"}, "notes_on_the_results": {"notes": ["Within 1.5 eV of the Fermi level the density of states, per eV and atom and averaged over about 0.1 eV, is highest (2.16) at −0.95 eV. Within 1.5 eV of the Fermi level it is lowest (0.26) at +0.65 eV.", "The rest of the states lies in shells that aren't named, such as most elements' outer s, or in no orbital, as between the atoms. At the Fermi level it is so large that the named shells are a poor description. Most metals' empty p shells aren't projected on, so their neighbours' counts and shares take in part of that weight."]}, "run_times": {"this_property": ["Our DFT code, r²SCAN single point with density of states (10 atoms, 448 k-points, 2,925-point k-mesh for the density of states): 2.0 min on 16 vCPUs (Intel Xeon)."]}}